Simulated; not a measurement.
{"material": "amorphous Si₃N₄", "defect": "interstitial Ru", "method": "These results are calculated by density functional theory, in the hybrid HSE06 unless a key names another functional. The film is modelled by 6 periodic cells, with no surface, which were chosen from 32 for a low energy, a wide gap and few dangling bonds. First learned NEP potentials quenched them from the melt at about 20 K/ps and a chosen density, with springs against gas molecules, and the learned PET-MAD-S 1.6 annealed those. r²SCAN then aged each by keeping whichever of over 100 local disturbances lowered it, and r²SCAN+rVV10 relaxed it to zero stress. Plain r²SCAN then relaxed its atoms once more. Each site is a random hollow of a cell. The film only relaxes about the defect, and isn't melted or annealed with it, so an impurity that was there during growth may be bonded otherwise. The search can move the defect by a bond or more, and to another place at each charge. Our plane-wave PAW DFT code relaxed each charge at fixed volume and spin, first in r²SCAN (500 eV) from distorted starts and from the neighbouring charges' structures, and then in HSE06 (450 eV) from the best of those, at Γ. Spin–orbit coupling and zero-point motion are left out. Charged cells have Kumagai and Oba's correction, and vertical levels that of Gake et al., both in our own code, with the film's dielectric constants from perturbation theory in r²SCAN, at Γ in one to three of its cells.", "known_error": "In our tests, mostly on vacancies, H and main-group guests in oxides and nitrides, a site's thermodynamic level in HSE06 moved by 0.05 eV in VASP at the same structures (root mean square), by 0.2 in a cell four times as large, and by 0.2 with 60% more starts, which moved a mean of six sites by 0.1. Most hardly moved, and a few by 1 eV or more. Those starts moved HSE06's vertical levels by 0.4 eV, and formation energies in both HSE06 and r²SCAN by 0.2, apart from two sites in Si₃N₄. Where we compared them, HSE06's gaps of such cells lay from about 1.5 eV under measured ones (SiO₂ and AlN) to about 1 over (Nb₂O₅), so whether a level near an edge is in a real film's gap isn't settled.", "check_against_measurements": "We found no measured level of an identified defect in an amorphous nitride. In HSE06, eleven vertical levels in amorphous oxides were 0.9 eV from measured absorption, photoemission and detrapping energies (root mean square), which misses our bar of 0.6, though an absorption also has the attraction that these leave out. The error in a change was 1.2 eV, against 2.1 for predicting none. HSE06's thermodynamic levels in two silicate glasses failed against redox potentials in melts: under 80% of pairs were in order, and changes were worse than predicting none. A melt compensates each charge and these cells don't, and the errors follow the defect's charge, by about 1 eV for each unit.", "definitions": "A level is the Fermi level at which two relaxed charges are equal in energy, whatever barrier lies between them. A vertical level keeps the atoms of its first charge, and has no attraction between electron and hole. Each method's edges are its own highest filled and lowest empty levels of the same cell with nothing added. They can be tail states, and they and the film's own traps can lie on the miscoordinated atoms that a fast quench leaves. U is the level at which a charge gains an electron less that at which it loses one. It is given only at sites where every carrier is on or beside the defect, and the spin on the Ru changes in both steps with no bond between anions made or broken, so its mean needn't be the difference of the mean levels. A carrier counts as spread if under about half of it lies in a sphere of 15 atoms' volume. So small a cell can't hold a shallow, hydrogen-like state. A state with no unpaired electron is spin-restricted. Each method has its own state of each charge, which is the lowest that it found, except that one with a spread carrier has to be 0.7 eV lower to count, and one with a carrier trapped elsewhere 0.5 eV. Charges that weren't tried can be lower, as the film itself can trap further carriers. A bond is any contact within 0.45 Å of the covalent radii's sum that no third atom bridges at over 80°. Formation energies have the Fermi level at the method's own valence edge, and exchange atoms with hcp Ru. They leave out what the glass itself gained, where undoing the defect shows a gain. If the Ru held all the change, its formal valence would be the charge. An atom's spin or share is that in its Voronoi cell.", "charges_tried": ["+3", "+2", "+1", "0"], "charges_left_out_as_too_large_for_the_cell": ["+6", "+5", "+4"], "site": "1 of 6", "place_angstrom": [5.44, 5.33, 2.53], "the_host_cells_atoms_by_number_of_bonds_in_r2scan": {"N": {"2": 2, "3": 59, "4": 3}, "Si": {"4": 47, "5": 1}}, "structure_before_relaxing_made_from_the_r2scan_host": {"lattice_angstrom": [[10.575, -0.064, 0.261], [-0.064, 10.598, 0.263], [0.263, 0.264, 11.013]], "positions_angstrom": {"N1": [5.86, 10.84, 11.1], "N2": [1.04, 10.21, 10.11], "N3": [1.37, 6.85, 0.72], "N4": [6.43, 2.37, 1.78], "N5": [6.8, 9.66, 8.43], "N6": [8.39, 6.2, 10.45], "N7": [9.11, 1.7, 3.11], "N8": [3.41, 5.21, 10.64], "N9": [2.42, 2.71, 6.55], "N10": [6.67, 8.37, 11.04], "N11": [2.14, 8.82, 8.37], "N12": [4.31, 4.57, 7.54], "N13": [10.57, 7.93, 3.21], "N14": [2.46, 6.14, 8.75], "N15": [5.8, 4.85, 0.33], "N16": [7.61, 4.13, 3.67], "N17": [10.26, 10.36, 1.89], "N18": [6.0, 1.8, 7.98], "N19": [4.03, 0.7, 6.29], "N20": [7.78, 2.88, 6.27], "N21": [1.61, 2.52, 3.01], "N22": [7.38, 2.46, 10.07], "N23": [0.66, 5.0, 5.82], "N24": [8.38, 9.47, 3.97], "N25": [6.26, 0.21, 5.34], "N26": [8.85, 6.24, 7.53], "N27": [10.48, 2.3, 5.57], "N28": [8.78, 1.52, 8.12], "N29": [8.35, 6.68, 4.36], "N30": [3.2, 0.76, 8.81], "N31": [2.04, 1.33, 0.42], "N32": [7.31, 10.53, 1.84], "N33": [10.16, 8.44, 5.83], "N34": [1.06, 0.19, 6.83], "N35": [1.49, 5.61, 3.24], "N36": [4.04, 6.52, 1.69], "N37": [0.43, 5.0, 10.42], "N38": [5.37, 7.15, 4.33], "N39": [10.44, 2.09, 10.45], "N40": [3.53, 3.65, 1.97], "N41": [6.86, 6.54, 2.11], "N42": [10.54, 3.8, 8.13], "N43": [7.3, 8.27, 6.18], "N44": [0.49, 6.99, 7.58], "N45": [6.46, 5.39, 5.93], "N46": [9.54, 5.72, 2.01], "N47": [3.12, 4.54, 4.73], "N48": [3.68, 8.89, 10.78], "N49": [2.29, 3.32, 9.22], "N50": [8.63, 10.54, 10.34], "N51": [7.07, 4.43, 8.45], "N52": [9.64, 9.11, 8.41], "N53": [4.94, 8.86, 2.1], "N54": [4.69, 2.59, 10.42], "N55": [8.99, 0.14, 5.95], "N56": [4.15, 0.78, 2.23], "N57": [5.3, 2.98, 5.49], "N58": [2.66, 7.0, 5.89], "N59": [3.76, 9.32, 4.57], "N60": [6.28, 6.78, 8.38], "N61": [2.3, 9.06, 2.24], "N62": [4.75, 8.52, 6.75], "N63": [8.3, 3.71, 0.99], "N64": [0.56, 10.64, 4.13], "Si65": [5.8, 1.62, 9.67], "Si66": [0.72, 9.53, 2.73], "Si67": [7.63, 9.87, 5.49], "Si68": [2.42, 4.09, 3.21], "Si69": [3.72, 9.75, 2.94], "Si70": [4.95, 8.96, 0.35], "Si71": [2.12, 7.3, 7.59], "Si72": [2.7, 9.78, 9.67], "Si73": [0.77, 0.85, 11.01], "Si74": [4.17, 4.9, 0.93], "Si75": [7.39, 2.81, 8.03], "Si76": [10.58, 10.13, 5.98], "Si77": [6.89, 6.89, 5.23], "Si78": [8.92, 1.62, 9.87], "Si79": [9.34, 8.07, 4.35], "Si80": [0.84, 3.38, 6.35], "Si81": [9.26, 5.02, 0.46], "Si82": [5.87, 5.29, 7.54], "Si83": [10.4, 5.42, 7.49], "Si84": [5.35, 7.23, 2.63], "Si85": [7.79, 5.95, 8.82], "Si86": [7.97, 2.89, 2.5], "Si87": [0.63, 3.56, 9.45], "Si88": [6.81, 3.87, 5.22], "Si89": [6.26, 8.34, 7.6], "Si90": [1.91, 5.74, 4.95], "Si91": [9.7, 7.76, 7.34], "Si92": [5.56, 1.5, 6.33], "Si93": [8.32, 10.19, 8.65], "Si94": [6.71, 3.36, 0.37], "Si95": [8.81, 0.06, 2.5], "Si96": [3.34, 4.7, 8.97], "Si97": [7.46, 9.94, 11.36], "Si98": [8.1, 5.7, 3.0], "Si99": [3.16, 2.06, 9.98], "Si100": [0.45, 6.52, 2.19], "Si101": [6.74, 6.39, 0.4], "Si102": [1.89, 6.0, 10.43], "Si103": [9.05, 1.78, 6.37], "Si104": [2.88, 2.01, 1.82], "Si105": [3.81, 3.69, 6.05], "Si106": [0.2, 1.76, 3.68], "Si107": [4.66, 10.0, 5.84], "Si108": [2.61, 1.06, 7.12], "Si109": [0.65, 9.73, 8.48], "Si110": [2.79, 7.73, 1.17], "Si111": [4.08, 7.78, 5.33], "Si112": [5.81, 0.81, 1.54], "Ru113": [5.44, 5.33, 2.53]}}, "gap_in_hse06_ev": 4.44, "gap_in_r2scan_ev": 3.48, "levels": [{"charges": "+3/+2", "above_valence_edge_in_hse06_ev": -0.4, "below_conduction_edge_in_hse06_ev": 4.84, "above_valence_edge_in_r2scan_ev": -0.79, "notes_on_hse06": ["Here it lies below the valence edge, so charge +3 is at best metastable."]}, {"charges": "+2/+1", "above_valence_edge_in_hse06_ev": 0.9, "below_conduction_edge_in_hse06_ev": 3.54, "above_valence_edge_in_r2scan_ev": 0.19}, {"charges": "+1/0", "above_valence_edge_in_hse06_ev": 1.8, "below_conduction_edge_in_hse06_ev": 2.63, "above_valence_edge_in_r2scan_ev": 1.17}], "vertical_levels": [{"from_charge": "+3", "to_charge": "+2", "above_valence_edge_in_hse06_ev": 0.39, "below_conduction_edge_in_hse06_ev": 4.05}, {"from_charge": "+2", "to_charge": "+1", "above_valence_edge_in_hse06_ev": 1.82, "below_conduction_edge_in_hse06_ev": 2.62}, {"from_charge": "+1", "to_charge": "+2", "above_valence_edge_in_hse06_ev": -0.09, "below_conduction_edge_in_hse06_ev": 4.52, "notes_on_hse06": ["Here it lies within the valence band."]}, {"from_charge": "+1", "to_charge": "0", "above_valence_edge_in_hse06_ev": 2.75, "below_conduction_edge_in_hse06_ev": 1.69}, {"from_charge": "0", "to_charge": "+1", "above_valence_edge_in_hse06_ev": 0.8, "below_conduction_edge_in_hse06_ev": 3.64}], "u_by_charge_in_hse06_ev": {"+2": 1.3, "+1": 0.9}, "states_in_hse06": [{"charge": "+3", "unpaired_electrons": 1, "carriers": "on or beside the defect", "formation_energy_in_r2scan_ev": 2.86, "correction_included_in_hse06_ev": 2.79, "bonds_of_the_added_Ru": "N at 2.04, N at 2.05, N at 2.11, N at 2.13 Å", "atoms_with_most_spin": [{"atom": "Ru113", "spin": 0.8}], "other_minima": [{"uncorrected_energy_over_this_in_hse06_ev": 0.07, "unpaired_electrons": 3, "carriers": "some trapped elsewhere in the film"}, {"uncorrected_energy_over_this_in_hse06_ev": 0.25, "unpaired_electrons": 5, "carriers": "some trapped elsewhere in the film"}], "unpaired_electrons_tried_in_either_method": [1, 3, 5], "starts": {"HSE06": 3, "r²SCAN": 23}, "largest_force_ev_per_angstrom": 0.044, "relaxed_positions_of_atoms_that_moved_over_0.15_angstrom": {"N4": [6.35, 2.3, 1.89], "N8": [3.29, 5.04, 10.81], "N14": [2.56, 6.17, 8.88], "N40": [3.72, 3.57, 2.15], "Si112": [5.88, 0.65, 1.42], "Ru113": [4.98, 2.38, 3.39]}}, {"charge": "+2", "unpaired_electrons": 2, "carriers": "on or beside the defect", "lowest_of_the_charges_tried_at_fermi_levels": "below 0.90 eV", "formation_energy_in_r2scan_ev": 2.07, "correction_included_in_hse06_ev": 1.45, "bonds_of_the_added_Ru": "N at 2.07, N at 2.08, N at 2.28, N at 2.39 Å", "atoms_with_most_spin": [{"atom": "Ru113", "spin": 1.73}], "other_minima": [{"uncorrected_energy_over_this_in_hse06_ev": 0.2, "unpaired_electrons": 4}], "unpaired_electrons_tried_in_either_method": [0, 2, 4], "starts": {"HSE06": 2, "r²SCAN": 29}, "largest_force_ev_per_angstrom": 0.036, "relaxed_positions_of_atoms_that_moved_over_0.15_angstrom": {"Ru113": [5.32, 3.58, 3.16]}}, {"charge": "+1", "unpaired_electrons": 1, "carriers": "on or beside the defect", "lowest_of_the_charges_tried_at_fermi_levels": "above 0.90 eV and below 1.80 eV", "formation_energy_in_r2scan_ev": 2.27, "correction_included_in_hse06_ev": 0.51, "bonds_of_the_added_Ru": "N at 2.08, N at 2.19, N at 2.31, N at 2.43 Å", "atoms_with_most_spin": [{"atom": "Ru113", "spin": 0.92}], "other_minima": [{"uncorrected_energy_over_this_in_hse06_ev": 0.18, "unpaired_electrons": 3}, {"uncorrected_energy_over_this_in_hse06_ev": 0.28, "unpaired_electrons": 1}], "unpaired_electrons_tried_in_either_method": [1, 3, 5], "starts": {"HSE06": 3, "r²SCAN": 16}, "largest_force_ev_per_angstrom": 0.021, "relaxed_positions_of_atoms_that_moved_over_0.15_angstrom": {"Si112": [5.89, 0.67, 1.65], "Ru113": [5.14, 1.71, 3.7]}}, {"charge": "0", "unpaired_electrons": 2, "carriers": "on or beside the defect", "lowest_of_the_charges_tried_at_fermi_levels": "above 1.80 eV", "formation_energy_in_r2scan_ev": 3.44, "bonds_of_the_added_Ru": "N at 2.13, Si at 2.21, N at 2.27, N at 2.29, N at 2.44 Å", "atoms_with_most_spin": [{"atom": "Ru113", "spin": 1.74}], "other_minima": [{"uncorrected_energy_over_this_in_hse06_ev": 0.43, "unpaired_electrons": 2}], "unpaired_electrons_tried_in_either_method": [0, 2, 4], "starts": {"HSE06": 2, "r²SCAN": 18}, "largest_force_ev_per_angstrom": 0.041, "relaxed_positions_of_atoms_that_moved_over_0.15_angstrom": {"N21": [1.43, 2.66, 2.98], "N32": [7.62, 10.37, 1.66], "N50": [8.65, 10.53, 10.18], "N56": [3.68, 0.85, 2.45], "Si93": [8.36, 10.23, 8.47], "Si97": [7.53, 9.87, 11.19], "Si104": [2.68, 2.05, 1.84], "Si112": [6.17, 0.54, 1.69], "Ru113": [5.4, 1.44, 3.56]}}]}